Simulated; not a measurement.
{"formula": "BaSrSi", "space_group": "P4/nmm", "property": "refractive index and optical absorption", "method": {"name": "r²SCAN with spin–orbit coupling, by independent particles, with the shift that would give HSE06's gap without the coupling, and without excitons, local fields or phonons", "program": "dft"}, "notes": ["Optical spectrum by independent particles, in the DFT code with r²SCAN and spin–orbit coupling, on the structure that r²SCAN relaxed, without excitons, local fields or phonons. Each transition is smeared by 0.1 eV, which limits how well an onset is placed."], "caution": "Some of these results are doubtful; see the notes after them.", "structure": {"origin_choice": 2, "cell": {"a": 5.252, "c": 8.106}, "sites": [["Ba", "2c", 0.25, 0.25, 0.373], ["Sr", "2a", 0.75, 0.25, 0], ["Si", "2c", 0.25, 0.25, 0.7717]], "relaxed_in": "r²SCAN", "starting_structure": "a calculated one from the Alexandria database"}, "values": {"refractive_index_at_589_nm": null, "onset_of_direct_absorption_at_1_per_μm_eV": null}, "ground_state": {"method": "r²SCAN", "program": "dft", "energy_above_hull_meV_per_atom": 37, "magnetic_order": "none"}, "notes_on_the_results": {"notes": ["Since the unshifted direct gap with the coupling is so narrow, none of the figures in these notes is given as a value.", "Every transition is moved up by 0.20 eV, which without the coupling would make the least direct gap 0.28 eV, as in HSE06. The coupling narrows r²SCAN's least direct gap by 0.01 eV, to 0.07 eV, which the shift makes 0.27 eV. It narrows r²SCAN's band gap by 0.01 eV, and the same change turns the 0.28 eV in HSE06 into 0.27 eV.", "Averaged over polarisations, absorption reaches 1 per μm (10⁴ cm⁻¹) at 0.27 eV, which is at the band gap of 0.27 eV, and 10 per μm at 1.51 eV. At 589 nm (2.10 eV) it is 46 per μm.", "Some polarisation reaches 1 per μm at 0.27 eV, and at 1.01 eV all of them do, a spread of 0.74 eV. By axis, it is first reached at 0.27 eV across c and 1.01 eV along c.", "Up to 7 eV, the mean ε₂, smoothed by 0.1 eV, has a peak of 20 at 2.3 eV.", "With the ions held, the mean permittivity is 17.98 in the static limit, for a long-wave index of 4.24 and a birefringence of 0.534. At 589 nm the mean refractive index is 4.27 (4.13 across c and 4.71 along c), with a birefringence of 0.582. That photon's energy lies above the direct gap, so the index there is the real part of a complex one, and can change fast with the wavelength. The mean index doesn't rise from 656 nm to 486, where it is 4.53 and 2.95, so it has no Abbe number.", "Sunlight (AM1.5G) offers 69.0 mA/cm² above the band gap of 0.27 eV, of which a film 500 nm thick on a mirror, with no reflection at its front, absorbs 68.1. With only the radiative loss of a perfect absorber with that gap, the film's efficiency would be 3.7%.", "Without the coupling, by the same functional and shift, absorption would reach 1 per μm at 0.28 eV, which is at its band gap of 0.28 eV; the spread between polarisations would be 0.73 eV; at 589 nm the absorption would be 45 per μm and the index 4.28; the film's efficiency would be 4.1%.", "The shift exceeds the unshifted direct gap with the coupling, so the strength of the absorption near the edge is uncertain. With the coupling the unshifted direct gap is under 0.15 eV. In this sum one k-point at so narrow a gap stands for its whole cell of the mesh, or is missed, so the absorption near the edge and the permittivity can be out several times over.", "The remaining notes are on the crystal's structure and ground state.", "The crystal lies 37 meV per atom above another structure of this formula, one built by analogy with a form of BaCaSi, in space group Pnma.", "In r²SCAN, a gap as narrow as this crystal's is often half the real one, or less."], "on_the_method": {"known_error": "Our tests don't cover a spectrum that fails its checks."}}, "run_times": {"this_property": ["r²SCAN single point, 2 runs (6 atoms): 5 s (36 k-points) and 11 s (384 k-points) on 4 vCPUs (AMD EPYC).", "HSE06 single point with band energies, 3 runs (6 atoms, 64 k-points): from 11 s (bands at 4 k-points) to 12 s (bands at 3 k-points) on 16 vCPUs (AMD EPYC), summing to 35 s.", "r²SCAN+SOC single point with band energies (6 atoms, 128 k-points, with a search for the band edges over many further k-points): 10 s on 16 vCPUs (AMD EPYC).", "r²SCAN+SOC ground state and band symmetries (6 atoms, 144 k-points): 22 s on 16 vCPUs (AMD EPYC).", "r²SCAN+SOC single point with independent-particle optics (6 atoms, 245 k-points, 15,680-point k-mesh for the optics, 166 bands): 12 min on 16 vCPUs (AMD EPYC).", "r²SCAN single point with independent-particle optics (6 atoms, 245 k-points, 15,680-point k-mesh for the optics, 83 bands): 60 s on 16 vCPUs (AMD EPYC).", "r²SCAN single point with independent-particle optics (6 atoms, 256 k-points, 83 bands, k·p interpolation between the k-points): 60 s on 4 vCPUs (AMD EPYC).", "Together these used 3.9 vCPU-hours."]}}